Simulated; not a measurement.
{"series": "Core levels after a step on α-cristobalite SiO₂(101) with 4.9 single silanols per nm²: first M(NMe₂)₄ binds at O–H and loses NMe₂ as HNMe₂; and in this step NH₃ replaces the grafted group's NMe₂ with NH₂, releasing HNMe₂", "what_changes": "the central atom M", "about": "These values are gathered from the members' own records, and the series may have further members that aren't given here. A pair of members is compared in the methods that have both. The methods disagree on it if two put it in opposite orders, each by more than any stated margin, and it's otherwise too close to tell if one is within that margin. Signs are counted likewise. A percentage is null where the mean size is within the margin. Agreement between methods doesn't show that they're right.", "quantities": [{"quantity": "N 1s binding energy from the clean face's vacuum level, in eV", "methods_and_checks": ["Plane-wave PAW DFT in VASP 6.6.1, as the difference of total energies with and without a core hole, corrected on a surface for the hole's periodic images. Each functional takes the same structure, which r²SCAN+rVV10 in our DFT code relaxed, mostly from a learned potential's proposal. Each element's binding energies are tied to one measured line, so the functionals' agreement on their size shows little, and it's their changes between members that test them. The runs have a frozen core, and on our test molecules r²SCAN's 2p shifts of Al, Si, P and S were on average 6 to 7% larger than all-electron PySCF's, by up to 0.6 eV, and some metals' were off by as large a share or more. A small shift whose initial- and final-state parts nearly cancel can be off by a larger one. A member with unlike atoms of an element gives the sort that its note names. Unless the quantity names an element, that atom can be of another element from one member to the next, as the one that binds comes first. Outside metals each face has its own zero, its vacuum level, so a change of binding energy between faces includes that of their potentials, and spectra wouldn't show it as it stands. Members can differ in their site and coverage, and their own records have the known errors."], "members": [{"member": "Sn", "note": "1s of N in C4H14N3Sn, bonded to 2 H and Sn; its sort is unchecked against measurements", "r²SCAN": 404.71, "HSE06": 404.78, "PBEsol": 404.74}, {"member": "Zr", "note": "1s of N in C4H14N3Zr, bonded to 2 H and Zr; its own record has a doubt; its sort is unchecked against measurements", "r²SCAN": 403.32, "HSE06": 403.36, "PBEsol": 403.36}], "agreement": {"margin": 0.1, "all methods": {"on_each_member's_sign": {"agree": 2, "disagree": 0}, "on_each_pair's_order": {"agree": 1, "disagree": 0}}, "HSE06 against r²SCAN": {"on_each_member's_sign": {"agree": 2, "disagree": 0}, "on_each_pair's_order": {"agree": 1, "disagree": 0}, "mean_difference": 0.055, "mean_absolute_difference_as_percent_of_the_mean_size": 0.0, "mean_absolute_difference_in_changes_between_members_as_percent_of_their_mean_size": 2.2}, "PBEsol against r²SCAN": {"on_each_member's_sign": {"agree": 2, "disagree": 0}, "on_each_pair's_order": {"agree": 1, "disagree": 0}, "mean_difference": 0.035, "mean_absolute_difference_as_percent_of_the_mean_size": 0.0, "mean_absolute_difference_in_changes_between_members_as_percent_of_their_mean_size": 0.7}}}, {"quantity": "C 1s binding energy from the clean face's vacuum level, in eV", "methods_and_checks": ["Plane-wave PAW DFT in VASP 6.6.1, as the difference of total energies with and without a core hole, corrected on a surface for the hole's periodic images. Each functional takes the same structure, which r²SCAN+rVV10 in our DFT code relaxed, mostly from a learned potential's proposal. Each element's binding energies are tied to one measured line, so the functionals' agreement on their size shows little, and it's their changes between members that test them. The runs have a frozen core, and on our test molecules r²SCAN's 2p shifts of Al, Si, P and S were on average 6 to 7% larger than all-electron PySCF's, by up to 0.6 eV, and some metals' were off by as large a share or more. A small shift whose initial- and final-state parts nearly cancel can be off by a larger one. A member with unlike atoms of an element gives the sort that its note names. Unless the quantity names an element, that atom can be of another element from one member to the next, as the one that binds comes first. Outside metals each face has its own zero, its vacuum level, so a change of binding energy between faces includes that of their potentials, and spectra wouldn't show it as it stands. Members can differ in their site and coverage, and their own records have the known errors."], "members": [{"member": "Sn", "note": "1s of C in C4H14N3Sn, bonded to 3 H and N; its sort is unchecked against measurements", "r²SCAN": 291.34, "HSE06": 291.37, "PBEsol": 291.29}, {"member": "Zr", "note": "1s of C in C4H14N3Zr, bonded to 3 H and N; its own record has a doubt; its sort is unchecked against measurements", "r²SCAN": 290.77, "HSE06": 290.79, "PBEsol": 290.74}], "agreement": {"margin": 0.1, "all methods": {"on_each_member's_sign": {"agree": 2, "disagree": 0}, "on_each_pair's_order": {"agree": 1, "disagree": 0}}, "HSE06 against r²SCAN": {"on_each_member's_sign": {"agree": 2, "disagree": 0}, "on_each_pair's_order": {"agree": 1, "disagree": 0}, "mean_difference": 0.025, "mean_absolute_difference_as_percent_of_the_mean_size": 0.0, "mean_absolute_difference_in_changes_between_members_as_percent_of_their_mean_size": 1.8}, "PBEsol against r²SCAN": {"on_each_member's_sign": {"agree": 2, "disagree": 0}, "on_each_pair's_order": {"agree": 1, "disagree": 0}, "mean_difference": -0.04, "mean_absolute_difference_as_percent_of_the_mean_size": 0.0, "mean_absolute_difference_in_changes_between_members_as_percent_of_their_mean_size": 3.5}}}, {"quantity": "shift from the substrate's own line, of a surface atom that the species has changed, in eV", "methods_and_checks": ["Plane-wave PAW DFT in VASP 6.6.1, as the difference of total energies with and without a core hole, corrected on a surface for the hole's periodic images. Each functional takes the same structure, which r²SCAN+rVV10 in our DFT code relaxed, mostly from a learned potential's proposal. Each element's binding energies are tied to one measured line, so the functionals' agreement on their size shows little, and it's their changes between members that test them. The runs have a frozen core, and on our test molecules r²SCAN's 2p shifts of Al, Si, P and S were on average 6 to 7% larger than all-electron PySCF's, by up to 0.6 eV, and some metals' were off by as large a share or more. A small shift whose initial- and final-state parts nearly cancel can be off by a larger one. A member with unlike atoms of an element gives the sort that its note names. Unless the quantity names an element, that atom can be of another element from one member to the next, as the one that binds comes first. Outside metals each face has its own zero, its vacuum level, so a change of binding energy between faces includes that of their potentials, and spectra wouldn't show it as it stands. Members can differ in their site and coverage, and their own records have the known errors."], "members": [{"member": "Sn", "note": "1s of surface O bonded to Si, and to Sn of the species; its sort is unchecked against measurements", "r²SCAN": -1.08, "HSE06": -1.1, "PBEsol": -1.06}, {"member": "Zr", "note": "1s of surface O bonded to Si, and to Zr of the species; its own record has a doubt; its sort is unchecked against measurements", "r²SCAN": -1.69, "HSE06": -1.68, "PBEsol": -1.63}], "agreement": {"margin": 0.1, "all methods": {"on_each_member's_sign": {"agree": 2, "disagree": 0}, "on_each_pair's_order": {"agree": 1, "disagree": 0}}, "HSE06 against r²SCAN": {"on_each_member's_sign": {"agree": 2, "disagree": 0}, "on_each_pair's_order": {"agree": 1, "disagree": 0}, "mean_difference": -0.005, "mean_absolute_difference_as_percent_of_the_mean_size": 1.1, "mean_absolute_difference_in_changes_between_members_as_percent_of_their_mean_size": 4.9}, "PBEsol against r²SCAN": {"on_each_member's_sign": {"agree": 2, "disagree": 0}, "on_each_pair's_order": {"agree": 1, "disagree": 0}, "mean_difference": 0.04, "mean_absolute_difference_as_percent_of_the_mean_size": 2.9, "mean_absolute_difference_in_changes_between_members_as_percent_of_their_mean_size": 6.6}}}]}